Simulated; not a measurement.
{"formula": "SrSnP", "space_group": "P4/nmm", "property": "surface energy and work function", "of": {"face": "(1 1 0)", "termination": "SrSnP, with SrSnP at 3.08 Å beneath it as cut"}, "method": {"name": "r²SCAN+rVV10 on a slab", "program": "dft", "known_error": "In our r²SCAN tests, work functions were 0.2 eV too low on average and up to 0.7 (37 faces of 16 crystals), and five elements' mean surface energies within 21% of measurement; compounds' are untested."}, "notes": ["The surface stress is rough: in our test on one face of a metal, it went from 0.8 to 1.9 N/m with the mesh and the thickness.", "The cut breaks 7.3 Sr–P (3.08 Å) bonds per nm², for the two new faces together.", "The slab is bare and stoichiometric. A learned potential (PET-OMat) chose its cut and starting positions, from which r²SCAN+rVV10 relaxed it. A reconstruction may have been missed, and no other thickness was tried.", "The values leave out spin–orbit coupling."], "values": {"surface_energy_J_per_m2": 0.54, "work_function_eV": 3.65, "tensile_surface_stress_averaged_over_directions_N_per_m": 0.6, "outer_atoms_move_out_from_slab_middle_A": {"Sr": -0.04, "Sn": -0.15, "P": 0.04}}, "structure": {"origin_choice": 2, "cell": {"a": 4.356, "c": 8.938}, "sites": [["Sr", "2c", 0.25, 0.25, 0.1675], ["Sn", "2c", 0.25, 0.25, 0.5517], ["P", "2c", 0.25, 0.25, 0.8264]], "relaxed_in": "r²SCAN+rVV10", "starting_structure": "a calculated one from the Materials Project", "slab": {"atoms": 30, "thickness_A": 15.4, "surface_cell": {"a": 6.16, "b": 8.94, "gamma": 90.0}}}, "ground_state": {"method": "r²SCAN+rVV10", "program": "dft", "energy_above_hull_meV_per_atom": 0, "magnetic_order": "none"}, "run_times": {"this_property": ["The learned potential PET-OMat, first guess at the structure, which DFT may not use (6 atoms): 9 s on 4 vCPUs (Intel Xeon).", "The learned potential PET-OMat, screening and relaxations of candidate slabs, 3 runs (at most 112 atoms): from 38 s (1 face) to 1.9 min (14 faces) on 16 vCPUs (Intel Xeon), summing to 3.4 min.", "r²SCAN+rVV10 relaxation in a fixed cell, 4 runs (cell with vacuum): from 10 s (12 atoms, 81 k-points, 4 steps) to 2.0 min (48 atoms, 25 k-points, 4 steps) on 16 vCPUs (AMD EPYC), summing to 3.6 min.", "r²SCAN+rVV10 single point, 8 runs: from 10 s (6 atoms, 1,352 k-points) to 2.7 min (48 atoms, 49 k-points, cell with vacuum) on 16 vCPUs (AMD EPYC), summing to 5.3 min.", "Together these used 3.3 vCPU-hours.", "These runs were for 4 cuts of its faces together."]}}